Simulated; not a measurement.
{"formula": "Ag2MnSiSe4", "space_group": "Pmn2_1", "property": "orbital make-up of the electronic states", "method": {"name": "r²SCAN+rVV10, with Löwdin's projections of the states", "program": "our DFT code", "known_error": "In our tests on 61 crystals, our DFT code and VASP agreed within 0.05 eV on a centre and 1 point on a share nine times in ten, but another choice of orbitals often changes a share by 10 to 60% of itself, and typically moves a centre by 0.1 eV, or by 0.3 for an early metal's d and 0.7 for a metal's p."}, "notes": ["Our DFT code projects the states on free atoms' orbitals, made orthogonal by Löwdin's method, and our own script averages over energy, so counts and shares are approximate.", "A shell's centre is the mean energy of the middle 80% of its filled states, over all its element's atoms, and its marks are the means around their 10% and 90% points. Its count includes its share of the bonds, so a formally empty shell has one too.", "Energies are from the valence-band top, and states are counted down to −12 eV, or −17 for Si 3p and Se 4p. A shell may have gaps between its marks, so its centre is a mean and needn't be a level. Weight in a distant band can pull a mark far out, and the centre too.", "The shares of the highest filled and the lowest empty state are means over any states that are degenerate with them. Those within 0.3 eV can differ, since a flatter band nearby can outweigh that state.", "These states are calculated without spin–orbit coupling, which would split Se 4p.", "The remaining notes are on the crystal's structure and ground state.", "Without a U, the gap in r²SCAN+rVV10 of a compound with moments on an open d shell can be several times too narrow.", "r²SCAN+rVV10 can choose the wrong magnetic order, or give one to a crystal that really has none."], "caution": "Some of these results are doubtful; see the notes after them.", "values": {"filled_shells": {"Ag 4d": {"electrons_per_atom": 9.9, "centre_eV": -3.37, "lower_mark_eV": -4.5, "upper_mark_eV": -1.6}, "Mn 3d": {"electrons_per_atom": 5.3, "centre_eV": -3.05, "lower_mark_eV": -4.3, "upper_mark_eV": -1.3}, "Si 3p": {"electrons_per_atom": 2.3, "centre_eV": null, "lower_mark_eV": null, "upper_mark_eV": -2.3}, "Se 4p": {"electrons_per_atom": 4.8, "centre_eV": -3.09, "lower_mark_eV": -5.6, "upper_mark_eV": -0.7}}, "shares_within_0.3_eV_of_the_valence_band_top_percent": {"Se 4p": 71, "Ag 4d": 19, "Mn 3d": 6, "Si 3p": 1, "the rest": 3}, "shares_within_0.3_eV_of_the_conduction_band_bottom_percent": {"Mn 3d": 20, "Se 4p": 13, "Si 3p": 2, "Ag 4d": 1, "the rest": 63}, "shares_of_the_highest_filled_state_percent": {"Se 4p": 73, "Ag 4d": 19, "Mn 3d": 7, "the rest": 2}, "shares_of_the_lowest_empty_state_percent": {"Se 4p": 8, "Mn 3d": 6, "Ag 4d": 1, "Si 3p": 1, "the rest": 84}}, "structure": {"cell": {"a": 7.882, "b": 7.256, "c": 6.802}, "sites": [["Ag", "4b", 0.2633, 0.1854, 0], ["Mn", "2a", 0, 0.6453, 0.0345], ["Si", "2a", 0, 0.3249, 0.524], ["Se", "2a", 0, 0.3326, 0.1891], ["Se", "2a", 0, 0.61, 0.6617], ["Se", "4b", 0.2364, 0.1645, 0.6206]], "relaxed_in": "r²SCAN+rVV10", "starting_structure": "a calculated one from the Materials Project"}, "ground_state": {"method": "r²SCAN+rVV10", "program": "our DFT code", "energy_above_hull_meV_per_atom": 25, "magnetic_order": "antiferromagnetic"}, "notes_on_the_results": {"notes": ["Part of Si 3p lies far down, among the s bands, which pull its lower mark down to −13.3 eV, and can pull its centre too, which comes out at −6.52 eV, so neither is given as a value.", "The rest of the states lies in shells that aren't named, such as most elements' outer s, or in no orbital, as between the atoms. At the conduction-band bottom it is so large that the named shells are a poor description. Most metals' empty p shells aren't projected on, so their neighbours' counts and shares take in part of that weight."]}, "run_times": {"this_property": ["Our DFT code, r²SCAN+rVV10 single point with density of states (32 atoms, 36 k-points, 288-point k-mesh for the density of states, spin-polarised): 8.5 min on 16 vCPUs (AMD EPYC)."]}}